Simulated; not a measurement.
{"material": "amorphous SiO₂/largely crystalline HfO₂ with an oxide layer of 50% Li and 50% Lu", "family": "dipole layers between amorphous silica and largely crystalline hafnia", "design": {"dopant": "Li", "codopant": "Lu", "share": 50}, "added_cations_1e14_per_cm2": {"Li": 3.63, "Lu": 3.63}, "method": "Learned potentials made this structure. NEP89 quenched the two films, and PET-MAD relaxed them, and then, with every mass set to 25 u, melted the middle of the stack at 5000 K, held it at 3200 K for 4.5 ps, cooled it to 1400 K in 9 ps and then to 100 K, and relaxed it. r²SCAN at 500 eV (PAW, Γ point, dipole correction) then relaxed it for up to 12 steps, towards 0.12 eV/Å. Atoms tagged 0 stayed where the potentials put them, and those tagged 2 moved as one body. The undoped stacks' and crystalline oxides' values were calculated beforehand in the DFT code, with the same PAW files. A threshold shift is the vacuum step of a blank, which is the same stack with a layer of HfO₂, less this stack's.", "check_against_measurements": "This method missed its check: for six elements, differences between mean shifts were 0.32 V off, where 0.25 was allowed and predicting no change gives 0.44. That supports a large change's direction, and not its size. The other quantities are unchecked. No measured shift was compared for Li. No measured shift was compared for Lu.", "limits": "There is no silicon channel, gate metal or fixed charge, and the layer was put at the interface by hand. The potentials have no explicit long-range electrostatics. PET-MAD's energies favour large dipoles more than r²SCAN's do, so it probably exaggerates differences between layers. The slab's free faces can set its gap. The melt's height is fixed by an assumed volume for each oxide, which the added thickness mostly repeats.", "note": "This is one small glass. Its step scatters from glass to glass by 0.6 to 1.2 V, depending on the layer, so only the mean of many is a prediction. A state's shares are as the DFT code divides it among the atoms, and another division would give other shares.", "zero_of_the_shifts": "The blank only adds HfO₂ to HfO₂, which should shift nothing, yet its vacuum step lies 0.26 ± 0.05 V from that of the stack with no layer, for an unknown cause. So the zero of these shifts is unsure by about that much, and those from the blank were mostly more negative than the measured ones.", "threshold_shift_of_all_cells_V": {"mean": -0.632, "standard_error": 0.084, "cells": 128, "mean_from_the_stack_with_no_layer": -0.367}, "r2SCAN": {"vacuum_step_hafnia_less_silica_eV": -1.682, "slab_gap_eV": 4.012, "highest_filled_state_shares": {"O": 0.93, "Si": 0.0, "Hf": 0.07, "Lu": 0.0, "Li": 0.0}, "lowest_empty_state_shares": {"O": 0.39, "Si": 0.0, "Hf": 0.61, "Lu": 0.0, "Li": 0.0}, "threshold_shift_V": 0.592, "largest_force_left_eV_per_angstrom": 0.199, "dopants": {"Li": {"effective_coordination_number": 3.09, "oxygen_bond_angstrom": 1.981, "share_of_its_oxygens_on_Si": 0.5, "share_of_its_oxygens_on_Hf": 0.71}, "Lu": {"effective_coordination_number": 5.06, "oxygen_bond_angstrom": 2.219, "share_of_its_oxygens_on_Si": 0.63, "share_of_its_oxygens_on_Hf": 0.53}}, "Si_O_Si_bridges": 42, "oxygens_on_one_Si": 13, "O_O_bonds": 0}, "structure_from_the_learned_potentials": {"cell_angstrom": [10.5, 10.5, 28.0], "elements": "O O O Si O O Si Si O O O O O O Si O O Si Si O O O Si O O Si Si Si Si O O O Si Si O O O O O O O O O Si O Si O O O O O O Si Si Si O Si O Si O Si O O Si O Si Si O O O O O O O Hf Hf O O O Hf O O O Hf O Hf Hf O O O O Hf O Hf O O Hf O Hf O Hf O O Hf O Hf O O O O O O Hf O O O O Hf Hf Hf O O O O O Hf O Hf O O O Hf Hf Hf O O Hf O Hf O O O O O O Lu O O Li O Li Li Lu O O Lu Lu Li O O", "tags": "0101010001001100011110011111000000101000011100110011001110000000111100112121111221111222211111112111122221221222211122112221111212112112212211211111111111111111", "positions_angstrom": [[1.491, 1.993, 8.835], [2.183, 4.329, 10.04], [9.067, 2.102, 5.329], [4.495, 9.618, 11.743], [9.126, 8.83, 7.487], [1.23, 5.682, 11.832], [10.117, 4.784, 8.211], [3.852, 3.66, 6.498], [1.049, 8.034, 7.554], [4.462, 8.716, 10.382], [8.272, 7.332, 5.487], [5.706, 0.946, 8.056], [7.153, 1.942, 9.99], [0.29, 10.226, 8.799], [5.2, 6.271, 7.113], [8.322, 10.027, 5.292], [3.523, 3.583, 8.058], [0.392, 1.091, 9.668], [2.544, 5.706, 10.801], [7.274, 3.923, 11.235], [8.195, 8.68, 11.905], [2.605, 4.09, 5.586], [10.39, 8.672, 8.49], [1.385, 1.402, 13.442], [9.22, 6.219, 11.944], [8.464, 2.668, 11.108], [8.05, 8.469, 10.221], [10.244, 5.088, 11.414], [1.323, 4.971, 5.96], [8.034, 4.657, 5.683], [4.728, 7.453, 6.107], [4.507, 6.543, 8.56], [7.152, 0.854, 8.807], [3.943, 8.838, 6.403], [2.422, 7.108, 9.906], [4.949, 4.838, 6.408], [10.039, 4.918, 9.802], [9.481, 3.463, 7.507], [6.614, 1.457, 5.61], [8.233, 0.871, 7.588], [0.058, 4.29, 5.221], [7.481, 9.882, 9.6], [4.025, 5.722, 11.429], [3.723, 7.842, 9.225], [1.112, 4.947, 7.589], [1.286, 8.006, 5.941], [9.593, 2.016, 10.015], [3.764, 2.306, 10.367], [4.82, 10.1, 5.976], [6.773, 6.34, 7.374], [5.861, 4.987, 15.672], [9.621, 8.102, 9.8], [9.26, 3.594, 5.89], [5.319, 1.043, 6.466], [2.744, 2.979, 9.336], [5.099, 8.647, 12.906], [1.495, 0.08, 12.501], [9.29, 6.03, 7.572], [9.034, 8.709, 5.862], [0.013, 8.662, 5.213], [8.076, 6.075, 6.49], [2.578, 8.879, 5.553], [1.52, 6.485, 5.464], [8.101, 0.973, 5.966], [7.071, 7.205, 10.166], [8.336, 7.271, 12.765], [4.68, 8.457, 14.457], [0.851, 0.523, 11.107], [3.565, 8.89, 7.982], [4.25, 2.17, 6.07], [2.974, 10.02, 12.153], [8.256, 1.69, 12.408], [7.021, 5.186, 22.081], [10.278, 7.289, 18.451], [4.308, 5.424, 22.18], [4.825, 8.937, 18.448], [0.072, 2.632, 15.872], [2.969, 5.576, 16.729], [8.931, 7.563, 14.233], [4.425, 1.521, 22.22], [8.332, 0.072, 22.222], [5.168, 7.013, 18.064], [7.573, 3.864, 18.957], [9.298, 9.101, 18.453], [6.766, 9.765, 18.364], [7.09, 7.114, 21.394], [1.526, 3.38, 20.611], [5.387, 7.136, 22.613], [0.106, 3.304, 22.2], [1.001, 7.833, 15.573], [8.638, 0.162, 14.768], [1.601, 3.734, 16.782], [8.878, 0.427, 17.456], [10.047, 9.146, 15.01], [8.421, 1.077, 19.956], [0.656, 10.44, 16.137], [9.683, 8.894, 22.016], [2.497, 6.62, 19.172], [4.009, 5.398, 18.462], [5.986, 8.705, 15.448], [0.081, 1.388, 17.766], [8.149, 7.872, 22.787], [8.436, 5.997, 20.249], [9.299, 4.923, 21.774], [5.816, 1.77, 20.787], [2.691, 10.305, 16.45], [2.839, 1.93, 21.138], [5.019, 5.211, 20.366], [0.573, 1.637, 20.051], [2.454, 4.836, 21.617], [3.103, 10.313, 22.38], [8.608, 8.827, 20.305], [6.51, 3.692, 20.632], [3.486, 9.516, 14.798], [3.593, 9.519, 20.01], [2.439, 3.896, 18.816], [10.382, 6.583, 22.26], [4.298, 8.75, 21.85], [4.195, 4.922, 14.616], [7.232, 10.497, 16.408], [4.756, 3.471, 22.695], [5.616, 10.331, 22.34], [8.144, 3.111, 21.679], [6.869, 1.941, 16.297], [2.164, 1.672, 17.375], [9.422, 5.159, 18.446], [8.549, 8.548, 16.581], [9.51, 1.616, 21.557], [5.049, 3.662, 18.052], [0.331, 0.166, 22.167], [6.934, 6.537, 13.2], [6.754, 3.748, 17.06], [6.952, 10.431, 20.714], [1.519, 7.04, 17.289], [0.544, 10.05, 18.797], [3.002, 7.164, 22.076], [1.812, 0.034, 20.647], [8.098, 5.384, 16.918], [1.418, 6.641, 20.868], [5.923, 8.585, 20.447], [10.22, 3.301, 18.294], [0.205, 5.006, 20.218], [0.96, 8.61, 20.983], [2.892, 8.655, 17.482], [4.706, 3.672, 13.174], [7.307, 6.882, 15.588], [4.521, 0.169, 17.312], [4.017, 6.962, 14.483], [2.798, 2.656, 13.517], [5.498, 0.368, 11.799], [4.024, 2.001, 18.004], [2.078, 8.054, 14.034], [6.162, 5.763, 11.345], [2.737, 3.651, 15.103], [9.79, 3.636, 12.029], [9.856, 1.932, 13.983], [5.473, 2.441, 11.497], [7.408, 0.012, 12.303], [0.663, 9.416, 13.302], [0.409, 5.347, 16.986]]}, "structure_after_r2SCAN": {"cell_angstrom": [10.5, 10.5, 28.0], "elements": "O O O Si O O Si Si O O O O O O Si O O Si Si O O O Si O O Si Si Si Si O O O Si Si O O O O O O O O O Si O Si O O O O O O Si Si Si O Si O Si O Si O O Si O Si Si O O O O O O O Hf Hf O O O Hf O O O Hf O Hf Hf O O O O Hf O Hf O O Hf O Hf O Hf O O Hf O Hf O O O O O O Hf O O O O Hf Hf Hf O O O O O Hf O Hf O O O Hf Hf Hf O O Hf O Hf O O O O O O Lu O O Li O Li Li Lu O O Lu Lu Li O O", "tags": "0101010001001100011110011111000000101000011100110011001110000000111100112121111221111222211111112111122221221222211122112221111212112112212211211111111111111111", "positions_angstrom": [[1.491, 1.993, 8.835], [2.258, 4.413, 10.086], [9.067, 2.102, 5.329], [4.609, 9.661, 11.574], [9.126, 8.83, 7.487], [1.103, 5.749, 11.836], [10.117, 4.784, 8.211], [3.852, 3.66, 6.498], [1.049, 8.034, 7.554], [4.627, 8.648, 10.302], [8.272, 7.332, 5.487], [5.706, 0.946, 8.056], [7.175, 2.052, 9.846], [0.29, 10.248, 8.667], [5.2, 6.271, 7.113], [8.322, 10.027, 5.292], [3.523, 3.583, 8.058], [0.351, 1.086, 9.565], [2.468, 5.786, 10.917], [7.408, 4.049, 10.99], [8.192, 8.691, 11.89], [2.605, 4.09, 5.586], [10.39, 8.672, 8.49], [1.474, 1.362, 13.173], [9.085, 6.174, 11.909], [8.483, 2.738, 10.958], [8.051, 8.487, 10.216], [10.16, 5.106, 11.399], [1.323, 4.971, 5.96], [8.034, 4.657, 5.683], [4.728, 7.453, 6.107], [4.507, 6.543, 8.56], [7.152, 0.854, 8.807], [3.943, 8.838, 6.403], [2.474, 7.145, 9.968], [4.949, 4.838, 6.408], [10.061, 4.928, 9.79], [9.481, 3.463, 7.507], [6.614, 1.457, 5.61], [8.233, 0.871, 7.588], [0.058, 4.29, 5.221], [7.502, 9.913, 9.602], [3.788, 5.867, 11.856], [3.748, 7.847, 9.213], [1.112, 4.947, 7.589], [1.286, 8.006, 5.941], [9.597, 2.056, 9.908], [3.719, 2.389, 10.466], [4.82, 10.1, 5.976], [6.773, 6.34, 7.374], [5.787, 4.985, 15.499], [9.64, 8.139, 9.817], [9.26, 3.594, 5.89], [5.319, 1.043, 6.466], [2.73, 3.019, 9.357], [5.235, 8.807, 12.802], [1.585, 0.034, 12.262], [9.29, 6.03, 7.572], [9.034, 8.709, 5.862], [0.013, 8.662, 5.213], [8.076, 6.075, 6.49], [2.578, 8.879, 5.553], [1.52, 6.485, 5.464], [8.101, 0.973, 5.966], [7.09, 7.213, 10.16], [8.23, 7.26, 12.717], [4.719, 8.698, 14.326], [0.72, 0.457, 10.992], [3.565, 8.89, 7.982], [4.25, 2.17, 6.07], [3.053, 10.049, 11.801], [8.136, 1.781, 12.235], [7.328, 5.234, 21.487], [10.783, 7.272, 18.096], [4.616, 5.471, 21.587], [5.039, 9.013, 17.889], [0.07, 2.747, 15.445], [3.222, 5.484, 16.172], [8.856, 7.522, 14.164], [4.732, 1.569, 21.626], [8.64, 0.12, 21.629], [5.647, 7.023, 17.406], [7.976, 3.866, 18.406], [9.83, 9.06, 17.961], [6.758, 10.147, 17.952], [7.397, 7.162, 20.8], [1.834, 3.427, 20.018], [5.694, 7.184, 22.02], [0.413, 3.352, 21.606], [1.176, 7.96, 15.281], [8.684, 0.033, 14.305], [1.8, 3.78, 16.143], [9.143, 0.368, 17.074], [10.146, 9.075, 14.583], [8.775, 1.136, 19.374], [0.627, 10.562, 15.558], [9.99, 8.942, 21.422], [2.953, 6.54, 18.634], [4.44, 5.352, 17.822], [5.984, 8.987, 15.372], [0.228, 1.527, 17.27], [8.456, 7.92, 22.193], [8.743, 6.044, 19.656], [9.606, 4.971, 21.181], [6.123, 1.818, 20.193], [2.614, 10.289, 16.208], [3.146, 1.978, 20.545], [5.326, 5.258, 19.772], [0.877, 1.651, 19.454], [2.762, 4.884, 21.024], [3.41, 10.361, 21.786], [8.915, 8.875, 19.712], [6.818, 3.74, 20.039], [3.515, 9.769, 14.496], [3.808, 9.41, 19.467], [2.82, 3.873, 18.208], [10.689, 6.631, 21.666], [4.605, 8.798, 21.256], [4.276, 5.139, 14.074], [7.487, 10.539, 16.055], [5.063, 3.519, 22.101], [5.924, 10.379, 21.747], [8.451, 3.158, 21.085], [7.168, 1.964, 15.758], [2.223, 1.816, 16.705], [9.693, 5.201, 17.89], [8.67, 8.513, 16.423], [9.817, 1.663, 20.963], [5.472, 3.555, 17.826], [0.638, 0.214, 21.574], [6.801, 6.582, 13.121], [7.006, 3.725, 16.586], [7.26, 10.478, 20.121], [1.908, 6.957, 16.815], [1.144, 10.111, 18.055], [3.309, 7.212, 21.482], [2.119, 0.082, 20.053], [8.3, 5.36, 16.391], [1.725, 6.689, 20.275], [6.23, 8.633, 19.853], [10.593, 3.418, 17.851], [0.516, 5.057, 19.652], [1.267, 8.658, 20.389], [3.266, 8.502, 16.9], [5.259, 4.013, 12.777], [7.108, 6.927, 15.588], [4.31, 0.31, 17.156], [4.135, 7.193, 14.407], [2.609, 2.777, 12.802], [5.599, 0.404, 11.577], [4.053, 2.15, 17.699], [2.205, 8.037, 13.688], [6.109, 5.716, 11.298], [2.762, 3.86, 14.318], [9.817, 3.607, 11.961], [9.907, 1.877, 13.671], [5.642, 2.45, 11.357], [7.493, 0.006, 12.427], [0.819, 9.276, 12.959], [0.634, 5.397, 16.403]]}, "run_times": ["melt and quench of 2 cells with the learned potential PET-MAD, 64 runs (160 atoms): 1,886 to 5,383 s each on 4 vCPUs (AMD EPYC, Intel Xeon).", "r²SCAN relaxation, 128 runs (160 atoms): 102 to 1,441 s each on 16 vCPUs (AMD EPYC, Intel Xeon).", "HSE06 single point, 4 runs (160 atoms): 375 to 519 s each on 16 vCPUs (AMD EPYC)."]}